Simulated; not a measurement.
{"material": "amorphous Ba₀.₈La₀.₂O₁.₁ on GaN", "family": "amorphous insulators on GaN and silicon carbide", "design": {"channel": "GaN", "host": "Ba", "guest": "La", "share": 0.2, "nitrogen": 0}, "what": "one cell of amorphous Ba₀.₈La₀.₂O₁.₁", "formula": "Ba32La8O44", "method": "Quenched from the melt with the learned potential PET-MAD, which also gave the vibrations, and relaxed with its cell in r²SCAN (our DFT code). The gap with vibrations is from one snapshot, so its difference from the gap at rest is noisy. A gap is at Γ. It passes over one filled level for every 20 anions, and up to as many empty ones that are spread over fewer than ten atoms. The optical permittivity is from r²SCAN in VASP.", "check_against_measurements": {"summary": "Barriers for holes were compared with 18 photoemission values from three groups, mostly of simple oxides on GaN. A change of insulator within one group's values was 0.63 eV off, against 1.03 eV for predicting no change, but among the metal oxides alone it was hardly better than predicting no change. Barriers for electrons failed the same check (1.6 eV off, no better than no change), and oxynitrides, the interface's own dipole and the other properties are unchecked.", "properties": {"barrier for holes": {"bar": "missed, with an error in a change of 0.63 eV, where 0.5 was allowed and predicting no change gives 1.03", "least_change_taken_as_resolved": "0.65 eV"}}, "failed": {"barrier for electrons": "an error in a change of 1.63 eV, against a bar of 0.50 and 1.60 for predicting no change"}}, "known_limit": "Against 12 measured cases on GaN and SiC, ten of this method's conduction edges were within about 0.8 eV, as often high as low. MgO's was about 3 eV too low, and that of an oxide of Al and Ti 1.5 eV too high. So a change in the barrier for electrons between insulators was no better than predicting none.", "caveats": ["By our own rule, a cell is partly crystallised if its cations' strongest Bragg peak is over half a perfect crystal's. Glassy ones have 0.15 to 0.4 of it, and some lie between.", "The hybrid's gaps of these glasses can miss those of real films by about 2 eV either way. Silica's is 9.9 eV against a measured 8.9 (Afanas'ev and Stesmans, 2000), and MgO's barriers on GaN are 2.3 eV for holes and 0.1 for electrons, against a measured 1.2 and 2.8 (Supardan and colleagues, 2019)."], "quench_ps": 13.8, "partly_crystallised": false, "gap_ev": {"r2scan": 2.883, "hse06": 3.771, "dielectric_dependent_pbe0": 4.638, "dielectric_dependent_pbe0_with_vibrations": 4.497}, "cations": {"Ba": {"anions_around": 4.938, "median_bond_angstrom": 2.662}, "La": {"anions_around": 5.25, "median_bond_angstrom": 2.379}}, "largest_force_left_ev_angstrom": 0.039, "structure_from_learned_potential": {"lattice_angstrom": [[12.405, 0.0, 0.0], [0.0, 12.405, 0.0], [0.0, 0.0, 12.405]], "sites_fractional": [["O", 0.516, 0.4849, 0.9946], ["Ba", 0.9105, 0.7613, 0.4832], ["O", 0.2961, 0.9637, 0.2347], ["O", 0.9871, 0.6477, 0.9224], ["Ba", 0.8706, 0.1773, 0.0624], ["Ba", 0.7848, 0.0795, 0.6122], ["O", 0.223, 0.3273, 0.8913], ["O", 0.7974, 0.9302, 0.4567], ["Ba", 0.665, 0.7841, 0.0378], ["Ba", 0.8331, 0.5154, 0.0015], ["Ba", 0.1852, 0.5531, 0.3492], ["O", 0.3824, 0.6041, 0.3636], ["Ba", 0.1568, 0.945, 0.0703], ["O", 0.1244, 0.7241, 0.4419], ["Ba", 0.6493, 0.3253, 0.9447], ["O", 0.2507, 0.8814, 0.6812], ["La", 0.0864, 0.4599, 0.9099], ["O", 0.1392, 0.0098, 0.4738], ["O", 0.3197, 0.3141, 0.2175], ["O", 0.3221, 0.2362, 0.5372], ["Ba", 0.5936, 0.945, 0.4244], ["Ba", 0.8873, 0.874, 0.8825], ["O", 0.5157, 0.4324, 0.6464], ["O", 0.7561, 0.3589, 0.1178], ["Ba", 0.3467, 0.0135, 0.5647], ["Ba", 0.6616, 0.7964, 0.6758], ["Ba", 0.4794, 0.0273, 0.1256], ["Ba", 0.5159, 0.2168, 0.6574], ["Ba", 0.5912, 0.5314, 0.2003], ["O", 0.7882, 0.6125, 0.1739], ["O", 0.4675, 0.7263, 0.7325], ["O", 0.0747, 0.132, 0.0702], ["O", 0.0183, 0.4821, 0.1315], ["Ba", 0.3809, 0.323, 0.0277], ["O", 0.5165, 0.7287, 0.1645], ["O", 0.2404, 0.5678, 0.8792], ["O", 0.6002, 0.1316, 0.4976], ["Ba", 0.858, 0.4271, 0.2689], ["Ba", 0.1169, 0.3069, 0.1649], ["La", 0.6836, 0.2198, 0.352], ["O", 0.8515, 0.169, 0.2683], ["O", 0.7482, 0.9507, 0.7619], ["Ba", 0.8759, 0.3065, 0.7376], ["Ba", 0.1441, 0.7364, 0.8114], ["Ba", 0.4221, 0.4153, 0.4458], ["Ba", 0.7032, 0.4519, 0.5546], ["La", 0.0738, 0.9561, 0.6585], ["O", 0.9565, 0.3144, 0.9253], ["O", 0.6924, 0.1994, 0.7797], ["La", 0.8837, 0.6138, 0.7446], ["O", 0.763, 0.471, 0.7883], ["O", 0.7829, 0.6411, 0.5867], ["O", 0.7382, 0.7037, 0.848], ["O", 0.4021, 0.8522, 0.4474], ["O", 0.2732, 0.8153, 0.9504], ["O", 0.6282, 0.4028, 0.3636], ["Ba", 0.5775, 0.566, 0.8099], ["Ba", 0.0134, 0.6859, 0.1329], ["O", 0.0108, 0.8774, 0.2289], ["Ba", 0.3267, 0.4459, 0.7421], ["O", 0.5257, 0.9065, 0.9582], ["La", 0.631, 0.044, 0.8755], ["O", 0.0999, 0.3057, 0.3728], ["O", 0.4891, 0.0144, 0.7316], ["Ba", 0.9764, 0.155, 0.4273], ["Ba", 0.3402, 0.6482, 0.0347], ["Ba", 0.2753, 0.1698, 0.347], ["La", 0.1538, 0.8752, 0.3442], ["O", 0.5232, 0.1751, 0.9884], ["O", 0.967, 0.7968, 0.6792], ["O", 0.7674, 0.9802, 0.0214], ["O", 0.8113, 0.2765, 0.4929], ["O", 0.0184, 0.4703, 0.7357], ["Ba", 0.8223, 0.9669, 0.238], ["Ba", 0.1003, 0.1632, 0.8698], ["O", 0.0722, 0.9563, 0.848], ["Ba", 0.1351, 0.3375, 0.5723], ["La", 0.3976, 0.874, 0.822], ["Ba", 0.3265, 0.7002, 0.5655], ["La", 0.3847, 0.7701, 0.2793], ["O", 0.9988, 0.1318, 0.6591], ["O", 0.6214, 0.0521, 0.265], ["O", 0.2154, 0.7102, 0.2037], ["O", 0.2573, 0.4936, 0.5564]]}, "structure_after_r2scan": {"lattice_angstrom": [[12.872, 0.466, -0.331], [0.466, 12.877, -0.478], [-0.331, -0.478, 11.526]], "sites_fractional": [["O", 0.5208, 0.4816, 0.0118], ["Ba", 0.8694, 0.7387, 0.4688], ["O", 0.3736, 0.9832, 0.3146], ["O", 0.9952, 0.6482, 0.9029], ["Ba", 0.9054, 0.1437, 0.0849], ["Ba", 0.7825, 0.0626, 0.6066], ["O", 0.2292, 0.3298, 0.8911], ["O", 0.7544, 0.9033, 0.4444], ["Ba", 0.6327, 0.8059, 0.0107], ["Ba", 0.8693, 0.4545, 0.0365], ["Ba", 0.1938, 0.5816, 0.3168], ["O", 0.398, 0.604, 0.3386], ["Ba", 0.1526, 0.9312, 0.0536], ["O", 0.0406, 0.7142, 0.3567], ["Ba", 0.6582, 0.3179, 0.9727], ["O", 0.2495, 0.8523, 0.6638], ["La", 0.1035, 0.4738, 0.905], ["O", 0.1281, 0.0019, 0.4654], ["O", 0.3254, 0.294, 0.2341], ["O", 0.3176, 0.2623, 0.5389], ["Ba", 0.5699, 0.9841, 0.4249], ["Ba", 0.8793, 0.8714, 0.8665], ["O", 0.4995, 0.4756, 0.6536], ["O", 0.7982, 0.3194, 0.1542], ["Ba", 0.3329, 0.9734, 0.5445], ["Ba", 0.6419, 0.7888, 0.6496], ["Ba", 0.4568, 0.0788, 0.1332], ["Ba", 0.5024, 0.207, 0.6622], ["Ba", 0.6038, 0.5538, 0.2193], ["O", 0.8091, 0.5868, 0.2074], ["O", 0.4935, 0.7408, 0.7862], ["O", 0.1204, 0.1262, 0.0969], ["O", 0.0814, 0.5099, 0.1108], ["Ba", 0.3831, 0.3471, 0.0387], ["O", 0.5204, 0.7331, 0.1536], ["O", 0.2459, 0.5633, 0.8605], ["O", 0.6168, 0.1661, 0.501], ["Ba", 0.8666, 0.4306, 0.3394], ["Ba", 0.1254, 0.3175, 0.1596], ["La", 0.6971, 0.2228, 0.3368], ["O", 0.8536, 0.1164, 0.2933], ["O", 0.7224, 0.9438, 0.7428], ["Ba", 0.8775, 0.2952, 0.7396], ["Ba", 0.1444, 0.7249, 0.7826], ["Ba", 0.4146, 0.4014, 0.4096], ["Ba", 0.6789, 0.4369, 0.5662], ["La", 0.0698, 0.9501, 0.6568], ["O", 0.9837, 0.2998, 0.9503], ["O", 0.6947, 0.1956, 0.7882], ["La", 0.8664, 0.5944, 0.759], ["O", 0.7706, 0.4633, 0.8281], ["O", 0.7706, 0.6101, 0.5783], ["O", 0.7427, 0.7123, 0.8475], ["O", 0.4644, 0.8149, 0.4902], ["O", 0.2794, 0.809, 0.9352], ["O", 0.6153, 0.3982, 0.3572], ["Ba", 0.5893, 0.5674, 0.8395], ["Ba", 0.9637, 0.6838, 0.1298], ["O", 0.9908, 0.8848, 0.1691], ["Ba", 0.3344, 0.4252, 0.7286], ["O", 0.5057, 0.95, 0.9671], ["La", 0.626, 0.0519, 0.8746], ["O", 0.0534, 0.3337, 0.3596], ["O", 0.4702, 0.0217, 0.7104], ["Ba", 0.9849, 0.1674, 0.4427], ["Ba", 0.3462, 0.6549, 0.0316], ["Ba", 0.2586, 0.1563, 0.3504], ["La", 0.1053, 0.8636, 0.3233], ["O", 0.5167, 0.2041, 0.9802], ["O", 0.9651, 0.8159, 0.655], ["O", 0.7611, 0.9904, 0.0062], ["O", 0.823, 0.295, 0.4919], ["O", 0.0041, 0.4513, 0.7262], ["Ba", 0.7921, 0.9481, 0.2305], ["Ba", 0.1189, 0.1679, 0.8744], ["O", 0.0693, 0.9585, 0.8574], ["Ba", 0.1277, 0.3869, 0.5546], ["La", 0.3894, 0.8857, 0.8218], ["Ba", 0.3872, 0.6599, 0.5785], ["La", 0.4081, 0.7839, 0.297], ["O", 0.9821, 0.1176, 0.6653], ["O", 0.6193, 0.0716, 0.2506], ["O", 0.2336, 0.7622, 0.2259], ["O", 0.2508, 0.5195, 0.5343]]}, "run_times": ["r²SCAN and HSE06 on the channel's crystal in our DFT code (4 atoms): 11 s on 16 vCPUs (Intel Xeon).", "melt, quench and vibrations of the glass with PET-MAD, 6 runs (84 atoms): 1,101 to 1,841 s each on 4 vCPUs (AMD EPYC).", "r²SCAN relaxation of the glass in our DFT code, 6 runs (84 atoms): 346 to 811 s each on 16 vCPUs (AMD EPYC, Intel Xeon).", "levels of the glass in our DFT code, once with HSE06 and twice with dielectric-dependent PBE0, 6 runs (84 atoms): 245 to 793 s each on 16 vCPUs (AMD EPYC, Intel Xeon).", "melt and quench of the insulator on the channel with PET-MAD, 10 runs (261 atoms): 665 to 2,372 s each on 16 vCPUs (AMD EPYC, Intel Xeon).", "r²SCAN relaxation of the stack in our DFT code, 10 runs (351 atoms): 612 to 1,919 s each on 16 vCPUs (Intel Xeon)."]}